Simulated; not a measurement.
{"formula": "Rb2LiRhH6", "space_group": "P-3m1", "property": "effective masses", "method": {"name": "r²SCAN without spin–orbit coupling or phonons, as the bare bands' conductivity masses, averaged over each edge's carriers at 300 K", "program": "The DFT code and BoltzTraP2 26.3.1"}, "notes": ["A carrier's mass is the harmonic mean over directions.", "The distance to the next band is the least at one k-point, among the states within 0.1 eV of the edge.", "A density-of-states mass gives the effective density of states at 300 K, and can lie under the conductivity mass where a band isn't parabolic.", "Spin–orbit coupling splits a degenerate valence top, and can make the holes' density-of-states mass lighter.", "The remaining notes are on the crystal's structure and ground state.", "The gap in r²SCAN is typically 20 to 30% too narrow, by our tests."], "caution": "Some of these results are doubtful; see the notes after them.", "values": {"electron_mass_mₑ": 1.2, "electron_masses_by_direction_mₑ": {"in the ab plane": 1.4, "along c": 0.9}, "electron_density_of_states_mass_mₑ": 2.5, "effective_density_of_conduction_states_at_300_K_per_cm3": 1e+20, "conduction_bottom_at": "L", "distance_to_the_next_conduction_band_eV": 0.37, "hole_mass_mₑ": 48, "hole_masses_by_direction_mₑ": {"in the ab plane": 48, "along c": 48}, "hole_density_of_states_mass_mₑ": 41, "effective_density_of_valence_states_at_300_K_per_cm3": 6.6e+21, "valence_top_at": "Γ", "distance_to_the_next_valence_band_eV": 0.0}, "structure": {"cell": {"a": 5.965, "c": 4.9}, "sites": [["Rb", "2d", "1/3", "2/3", 0.2599], ["Li", "1a", 0, 0, 0], ["Rh", "1b", 0, 0, 0.5], ["H", "6i", 0.1315, 0.8685, 0.6986]], "relaxed_in": "r²SCAN", "starting_structure": "a calculated one, made by putting other elements into a structure from the Materials Project or the Crystallography Open Database and relaxing it with the learned potential PET-OMat"}, "ground_state": {"method": "r²SCAN", "program": "dft", "energy_above_hull_meV_per_atom": 0, "magnetic_order": "none"}, "notes_on_the_results": {"notes": ["Two bands meet at the valence top, to within 5 meV.", "HSE06 puts the valence top at L, so the holes' masses may differ from these."], "on_the_method": {"known_error": "We have no test on bands as narrow as its holes', whose masses depend strongly on the functional, and whose real carriers often hop as small polarons."}}, "run_times": {"this_property": ["r²SCAN single point with band energies, 3 runs (10 atoms, 80 k-points): from 3 s (bands at 1 k-point) to 8 s (bands at 53 k-points) on 4 vCPUs (AMD EPYC), summing to 17 s.", "r²SCAN single point with band energies, 3 runs (10 atoms, 80 k-points): from 4 s to 7 s (both of those: bands at 320 k-points) on 16 vCPUs (AMD EPYC), summing to 16 s.", "BoltzTraP2, band interpolation and Boltzmann transport (10 atoms, 6 bands, 326 irreducible k-points): 7 s on 4 vCPUs (AMD EPYC).", "Together these used 5.9 vCPU-minutes."]}}